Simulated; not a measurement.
{"formula": "Ti3Fe2Ni", "space_group": "P4/mmm", "property": "plasma frequency and Fermi velocity", "method": {"name": "r²SCAN", "program": "The DFT code and BoltzTraP2 26.3.1", "known_error": "In our tests on 28 metals, its plasma frequencies missed the measured ones by 13% in the median and were mostly too high, most of all in the magnets Fe and FeSn, at 1.7 and 2.6 times the measured."}, "notes": ["BoltzTraP2 interpolated the bands from 234 irreducible k-points. The sums over the Fermi surface are at 300 K, without spin–orbit coupling. The plasma frequency is Drude's, unscreened. All electrons are taken to have one mean free path λ, which isn't calculated. Correlations that make electrons heavier are left out.", "These are the figures of the magnetic order that is given, and can change much with that order.", "The remaining notes are on the crystal's structure and ground state.", "r²SCAN puts the magnetic metals Cr, Fe and Co too low in energy beside many of their compounds, so one that has been made can seem unstable, most of all where that element is among its competing phases.", "r²SCAN can give a metal moments that are too large, or that the real one lacks, and can choose the wrong order."], "structure": {"cell": {"a": 2.994, "c": 8.898}, "sites": [["Ti", "1a", 0, 0, 0], ["Ti", "2g", 0, 0, 0.3291], ["Fe", "2h", 0.5, 0.5, 0.1705], ["Ni", "1d", 0.5, 0.5, 0.5]], "relaxed_in": "r²SCAN", "starting_structure": "a calculated one from the Alexandria database"}, "values": {"plasma_frequency_eV": 4.59, "rms_fermi_velocity_1e5_m_per_s": 4.18, "resistivity_times_mean_free_path_1e-16_ohm_m2": 10.3, "lowest_plasma_frequency_eV": 4.3, "highest_plasma_frequency_eV": 4.73, "resistivity_times_mean_free_path_along_best_axis_1e-16_ohm_m2": 9.45, "resistivity_times_mean_free_path_along_worst_axis_1e-16_ohm_m2": 12.4, "spin_polarisation_of_current_percent": 45}, "ground_state": {"method": "r²SCAN", "program": "dft", "energy_above_hull_meV_per_atom": 15, "magnetic_order": "ferrimagnetic"}, "notes_on_the_results": {"notes": ["The plasma frequency is 4.73 eV in the ab plane and 4.30 along c, with a root mean square of 4.59.", "The resistivity times λ is 9.45 × 10⁻¹⁶ Ω m² in the ab plane and 12.4 along c, with a harmonic mean of 10.3.", "The mean plasma frequency is 3.91 eV for the majority spin and 2.40 eV for the minority spin, which add in squares. In these sums the two spins have 0.35 and 0.26 states per eV and atom, with root-mean-square velocities of 4.72 and 3.34 × 10⁵ m/s. With one relaxation time, the current's spin polarisation is 45%, in favour of the majority spin."]}, "run_times": {"this_property": ["r²SCAN single point with band energies (6 atoms, 1,152 k-points, bands at 105 k-points, spin-polarised): 29 s on 4 vCPUs (AMD EPYC).", "r²SCAN single point with band energies, 2 runs (6 atoms, 1,152 k-points, spin-polarised): 14 s (bands at 234 k-points) and 20 s (bands at 320 k-points) on 16 vCPUs (AMD EPYC).", "BoltzTraP2, band interpolation and Boltzmann transport, 2 runs (6 atoms, 15 bands): 11 s (105 irreducible k-points) and 12 s (234 irreducible k-points) on 4 vCPUs (AMD EPYC).", "Together these used 13 vCPU-minutes."]}}